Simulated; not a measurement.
{"subject": "4H-SiC with Ge on 1.56% of the C sites (7.6×10²⁰ cm⁻³)", "series": ["Dopants on 1.56% of the C sites of 4H-SiC (7.6×10²⁰ cm⁻³)", "Ge on C in 4H-SiC"], "host": {"name": "4H-SiC", "space_group": "P6_3mc", "conventional_vectors_ang": {"a": [1.539, -2.665, 0.0], "b": [-3.078, 0.0, 0.0], "c": [0.0, 0.0, -10.077]}, "about": "Its lattice was relaxed beforehand in our DFT code, with r²SCAN.", "conduction_edge_at": "M", "valence_edge_at": "Γ"}, "cell": {"about": "One neutral dopant in a periodic cell with the undoped lattice, so the dopants form an ordered array, all of them substitutional, with no pairs, clusters or compensating defects. It doesn't show whether so much can be dissolved, or how much of it would be active in a real sample. In particular, one neutral dopant can't form a negative DX centre by taking another's electron.", "formula": "Si64C63Ge", "nearest_dopants_apart_ang": 10.1, "vectors_ang": [[0.0, 0.0, 10.077], [12.311, 0.0, 0.0], [-6.156, 10.662, 0.0]]}, "structure": {"method": "r²SCAN in VASP 6.6.1 (our patched build), on a k-mesh of 3×3×3, through Γ, with our own optimiser. PBEsol first relaxed 12 starts with no symmetry in a cell of 72 atoms: the dopant on each of the 2 distinct sites, and on the best one or two, with its neighbours moved out or in, with a bond broken in either of two ways, and shaken. r²SCAN then relaxed the lowest few there, each with the symmetry that it nearly had, and the best once more with no symmetry and a bond stretched. The lowest, and up to three others that might be lower at this concentration, were then relaxed in this cell. A form with less symmetry is taken only if it's lower by about 0.03 eV. In r²SCAN, a dopant whose valence differs from the replaced atom's began with a moment, and unless one is given lost it, or was lower without it. A hybrid's own relaxation, which wasn't run, might trap a carrier that this leaves free.", "site": "C 2a, beside 4 Si (quasi-cubic)", "point_group": "3m", "keeps_the_site's_symmetry": true, "dopant's_move_ang": 0.03, "bonds_ang": ["Si 2.160", "Si 2.160", "Si 2.160", "Si 2.161"], "the_replaced_atom's_bonds_ang": ["Si 1.886", "Si 1.886", "Si 1.886", "Si 1.889"], "atoms_near_the_dopant_ang": ["Ge 0.000 0.000 0.000", "Si -1.757 -1.014 0.744", "Si 1.757 -1.014 0.744", "Si 0.000 2.028 0.744", "Si 0.000 0.000 -2.161", "C 0.000 -1.823 -2.559", "C -1.578 0.911 -2.559", "C 1.578 0.911 -2.559", "Si 0.000 0.000 3.146", "C -1.576 2.728 0.025", "C 1.575 -2.729 0.025", "C 3.151 0.001 0.025", "C 1.576 2.728 0.025", "C -3.151 0.001 0.025", "C -1.575 -2.729 0.025", "C -1.581 -0.913 2.609", "C 1.581 -0.913 2.609", "C 0.000 1.826 2.609", "Si -1.542 2.671 -1.868", "Si 3.084 0.000 -1.868", "Si 1.542 2.671 -1.868", "Si 1.542 -2.670 -1.868", "Si -3.084 0.000 -1.868", "Si -1.542 -2.670 -1.868", "Si -3.082 1.780 0.665", "Si 0.000 -3.559 0.665", "Si 3.082 1.780 0.665"], "other_forms": [{"energy_over_it_eV": 0.01, "site": "C 2b, beside 4 Si (hexagonal)", "point_group": "3m", "keeps_the_site's_symmetry": true, "dopant's_move_ang": 0.0, "bonds_ang": ["Si 2.156", "Si 2.156", "Si 2.156", "Si 2.174"]}], "notes": ["Another site or form lies close, and the other methods might prefer it."]}, "lattice_strain": {"method": "r²SCAN in VASP 6.6.1 (our patched build): the doped cell's stress, less the undoped cell's and corrected for the plane waves' cutoff and the forces left on its atoms, over the host's stiffness. This is the strain that would free the cell, to first order, averaged over the dopant's orientations. It includes the free carriers' own effect. The bands below are at the undoped lattice, and the gap's further change is the undoped host's under this strain, in r²SCAN.", "known_error": "Against measured lattices, for 17 dopants in Si, Ge, diamond, GaAs, GaSb and two oxides, the median error in the strain over the dopants' density was 0.25 Å³, or 9%, with every sign right, which passed our check. In those oxides, Nb's in SrTiO₃ was 1% too large, and Sn's in In₂O₃ 37% too small. It has no layered host.", "mean_linear_strain_percent": 0.423, "by_axis_percent": {"across c": 0.418, "along c": 0.432}, "linear_strain_over_the_dopants'_density_ang3": 5.59, "gap's_further_change_eV": -0.007}, "bands": {"method": "Each method is a self-consistent run in VASP 6.6.1 (our patched build) on the structure above, with a Gaussian smearing of 0.08 eV and no spin–orbit coupling. Our own script unfolds its orbitals by projecting them on the host's Bloch states. A doped cell's band edge is where most of the weight of the host's edge state has gone, so the dopant's own states may lie in the gap beyond it. Where the dopant splits degenerate states, an edge or valley is the mean of those that fold onto one k-point of the cell. Changes are from the same cell with no dopant, and an edge's own shift is against the mean potential at the cores of the host's atoms beyond the dopant's neighbours. A share on an atom is that of the weight within all the atoms' spheres. Carriers count as free where over half of their orbital (or 35%, if that gives a whole number of them) lies on the host's few states nearest the edge, or nearly all on its nearest dozen, and the edge itself holds some. Two filled orbitals that share one such state evenly count as one. The plane waves reach 430 eV, with the PAW files C_GW, Ge_d_GW and Si_GW. The array folds host states near the conduction edge onto each other, and the dopant's self-consistent potential mixes them. The scattering potential is the root-mean-square matrix element between those that first become nearly level, about 0.00 eV from the edge and 1.18 Å⁻¹ apart, times the cell's volume. Where a second band is nearly level at the same wavevector, the mean includes the element with it too, which may be zero by symmetry. In the Born approximation the rate of scattering between them goes as its square. It isn't a mobility, and says nothing of scattering between other states. It's left out where the dopant mixes them strongly with further levels. Levels are from the doped cell's valence edge, and their ranges are over the k-points that were run. The dopant's own are the states with over a quarter of their weight on it, within the energies that were looked at. For these levels, an edge that isn't well defined is taken as the undoped cell's, aligned by the potential at the cores, or, in a cell with no free carriers or partly filled band, as its lowest empty level, if that is higher.", "known_error": "For 11 isovalent dopants in tetrahedral hosts and In₂O₃, HSE06's change of gap, with the lattice free, always had the measured sign, and a median error of 0.02 eV, or 18% (15 to 34% in the meta-GGAs). It missed our check on the differences between one host's dopants. In our tests on F in ZnO and Al in Si, a cutoff of 620 eV with finer grids moved the meta-GGAs' change of gap, Fermi level and mass by at most 1%. For Al in 54 atoms of Si, a finer k-mesh moved HSE06's by 3%, 1% and under 1%. The array's shape matters. For 147 dopants in two shapes of cell, scaled to one concentration, r²SCAN's change of gap differed by a median of 0.012 eV (28% of it), and for one in ten by over 0.04 eV, or more than its own size.", "HSE06, a screened hybrid": {"k_mesh": "2×2×2, shifted off Γ", "spin": "It was run without spin.", "outcome": "It gives no free carriers.", "undoped_gap_eV": 3.136, "conduction_edge": {"shift_eV": -0.024, "weight_kept_percent": 79, "on_the_dopant_percent": 1.1, "split_between": [{"shift_eV": -0.024, "weight_percent": 79}, {"shift_eV": 0.074, "weight_percent": 11}, {"shift_eV": 0.186, "weight_percent": 8}]}, "valence_edge": {"note": "It isn't well defined, since the dopant spreads its weight over levels that lie well apart.", "split_between": [{"shift_eV": -0.179, "weight_percent": 63}, {"shift_eV": 0.447, "weight_percent": 34}]}, "gap_between_the_cell's_filled_and_empty_bands_at_the_k_points_run_eV": 2.639, "conduction_band_at_the_level_that_one_electron_for_each_dopant_would_reach": {"slope_over_the_undoped_band's": 0.97, "at_each_pair_of_k_points": [0.97, 0.97], "with_only_the_seven_nearest_put_down_to_the_array": 0.96, "with_the_array's_own_slowing": 0.98, "weight_kept_percent": 94, "on_the_dopant_percent": 1.6, "mostly_in_its_shell": "s", "on_the_replaced_atom_when_undoped_percent": 0.7}, "impurity_bands_in_the_gap": [{"range_at_its_few_k_points_eV": [0.12, 0.45], "on_the_dopant_percent": 24, "on_its_neighbours_percent": 17, "can_hold_electrons": 4}], "dopant's_own_levels": [{"shell": "p", "range_at_its_few_k_points_eV": [-0.1, 0.12], "on_the_dopant_percent": 26}], "energies_looked_at_eV": [-1.3, 6.6], "notes": ["Its k-mesh is too coarse to give a wide band's mean level or filling, and may part one such band into several entries."]}, "r²SCAN, a meta-GGA": {"k_mesh": "4×4×4, shifted off Γ", "spin": "It was run without spin.", "outcome": "It gives no free carriers.", "undoped_gap_eV": 2.605, "conduction_edge": {"shift_eV": -0.021, "weight_kept_percent": 81, "on_the_dopant_percent": 1.1, "split_between": [{"shift_eV": -0.021, "weight_percent": 81}, {"shift_eV": 0.087, "weight_percent": 10}, {"shift_eV": 0.2, "weight_percent": 8}]}, "valence_edge": {"note": "It isn't well defined, since the dopant spreads its weight over levels that lie well apart.", "split_between": [{"shift_eV": -0.174, "weight_percent": 62}, {"shift_eV": 0.422, "weight_percent": 35}]}, "gap_between_the_cell's_filled_and_empty_bands_at_the_k_points_run_eV": 2.136, "conduction_band_at_the_level_that_one_electron_for_each_dopant_would_reach": {"slope_over_the_undoped_band's": 0.97, "at_each_pair_of_k_points": [0.96, 0.97], "with_only_the_seven_nearest_put_down_to_the_array": 0.96, "with_the_array's_own_slowing": 0.98, "weight_kept_percent": 94, "on_the_dopant_percent": 1.6, "mostly_in_its_shell": "s", "on_the_replaced_atom_when_undoped_percent": 0.7}, "impurity_bands_in_the_gap": [{"mean_eV": 0.23, "range_eV": [-0.03, 0.42], "filled_percent": 100, "on_the_dopant_percent": 23, "on_its_neighbours_percent": 16, "can_hold_electrons": 4}], "energies_looked_at_eV": [-1.3, 6.1]}, "TASK, a meta-GGA made for band gaps": {"k_mesh": "4×4×4, shifted off Γ", "spin": "It was run without spin.", "outcome": "It gives no free carriers.", "undoped_gap_eV": 2.955, "conduction_edge": {"shift_eV": -0.015, "weight_kept_percent": 88, "on_the_dopant_percent": 1.3, "split_between": [{"shift_eV": -0.043, "weight_percent": 27}, {"shift_eV": -0.003, "weight_percent": 61}]}, "valence_edge": {"note": "It isn't well defined, since the dopant spreads its weight over levels that lie well apart.", "split_between": [{"shift_eV": -0.178, "weight_percent": 62}, {"shift_eV": 0.455, "weight_percent": 35}]}, "gap_between_the_cell's_filled_and_empty_bands_at_the_k_points_run_eV": 2.457, "conduction_band_at_the_level_that_one_electron_for_each_dopant_would_reach": {"slope_over_the_undoped_band's": 0.98, "at_each_pair_of_k_points": [0.96, 0.99], "with_only_the_seven_nearest_put_down_to_the_array": 0.97, "with_the_array's_own_slowing": 0.98, "weight_kept_percent": 92, "on_the_dopant_percent": 1.8, "mostly_in_its_shell": "s", "on_the_replaced_atom_when_undoped_percent": 0.8}, "scattering_potential_for_electrons_eV_ang3": 17.0, "impurity_bands_in_the_gap": [{"mean_eV": 0.26, "range_eV": [-0.01, 0.45], "filled_percent": 100, "on_the_dopant_percent": 24, "on_its_neighbours_percent": 16, "can_hold_electrons": 4}], "dopant's_own_levels": [{"shell": "p", "lies": "in the valence band", "mean_eV": -0.01, "range_eV": [-0.11, 0.19], "filled_percent": 100, "on_the_dopant_percent": 27}], "energies_looked_at_eV": [-1.3, 6.4]}, "LAK, a meta-GGA made for gaps and bonding": {"k_mesh": "4×4×4, shifted off Γ", "spin": "It was run without spin.", "outcome": "It gives no free carriers.", "undoped_gap_eV": 3.008, "conduction_edge": {"shift_eV": -0.028, "weight_kept_percent": 80, "on_the_dopant_percent": 1.1, "split_between": [{"shift_eV": -0.07, "weight_percent": 21}, {"shift_eV": -0.012, "weight_percent": 58}, {"shift_eV": 0.083, "weight_percent": 11}, {"shift_eV": 0.199, "weight_percent": 8}]}, "valence_edge": {"note": "It isn't well defined, since the dopant spreads its weight over levels that lie well apart.", "split_between": [{"shift_eV": -0.173, "weight_percent": 63}, {"shift_eV": 0.453, "weight_percent": 34}]}, "gap_between_the_cell's_filled_and_empty_bands_at_the_k_points_run_eV": 2.485, "conduction_band_at_the_level_that_one_electron_for_each_dopant_would_reach": {"slope_over_the_undoped_band's": 0.97, "at_each_pair_of_k_points": [0.96, 0.97], "with_only_the_seven_nearest_put_down_to_the_array": 0.96, "with_the_array's_own_slowing": 0.99, "weight_kept_percent": 93, "on_the_dopant_percent": 1.9, "mostly_in_its_shell": "s", "on_the_replaced_atom_when_undoped_percent": 0.7}, "impurity_bands_in_the_gap": [{"mean_eV": 0.27, "range_eV": [0.01, 0.45], "filled_percent": 100, "on_the_dopant_percent": 24, "on_its_neighbours_percent": 17, "can_hold_electrons": 4}], "dopant's_own_levels": [{"shell": "p", "lies": "in the gap", "mean_eV": 0.02, "range_eV": [-0.08, 0.2], "filled_percent": 100, "on_the_dopant_percent": 27}], "energies_looked_at_eV": [-1.3, 6.5]}, "agreement": "The methods agree on the number of free carriers."}, "run_times": ["PBEsol relaxation of a doped cell in VASP, 12 runs (72 atoms): 144 to 454 s each on 8 vCPUs (AMD EPYC, Intel Xeon).", "r²SCAN relaxation of a doped cell in VASP, 2 runs (72 atoms): 511 to 676 s each on 16 vCPUs (AMD EPYC).", "r²SCAN relaxation of a doped cell in VASP, 3 runs (72 to 128 atoms): 1,361 to 1,570 s each on 32 vCPUs (AMD EPYC).", "r²SCAN stress of the doped cell in VASP (128 atoms): 1,266 s on 32 vCPUs (AMD EPYC).", "r²SCAN stress of the undoped cell in VASP (128 atoms): 677 s on 32 vCPUs (AMD EPYC).", "r²SCAN bands of the doped cell in VASP (128 atoms): 976 s on 32 vCPUs (Intel Xeon).", "r²SCAN bands of the undoped cell in VASP (128 atoms): 882 s on 32 vCPUs (AMD EPYC).", "TASK bands of the doped cell in VASP (128 atoms): 754 s on 32 vCPUs (Intel Xeon).", "TASK bands of the undoped cell in VASP (128 atoms): 765 s on 32 vCPUs (AMD EPYC).", "LAK bands of the doped cell in VASP (128 atoms): 717 s on 32 vCPUs (AMD EPYC).", "LAK bands of the undoped cell in VASP (128 atoms): 744 s on 32 vCPUs (Intel Xeon).", "HSE06 bands of the doped cell in VASP (128 atoms): 5,371 s on 32 vCPUs (Intel Xeon).", "HSE06 bands of the undoped cell in VASP (128 atoms): 5,577 s on 32 vCPUs (AMD EPYC)."]}